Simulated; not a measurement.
{"formula": "HfCoSn", "space_group": "P-62m", "property": "phonon-limited electrical resistivity", "method": {"name": "An attempt at harmonic phonons and their coupling to each spin's electrons by linear response in PBEsol, without spin–orbit coupling", "program": "dft", "known_error": "It leaves out magnons and disorder of the spins, and in our tests it gave 0.24 to 0.79 times the measured resistivities of seven magnets that are ordered at 300 K, and Fe's current a polarisation of 21%, against 77% measured in a film (arXiv:2412.20531)."}, "notes": ["It's in PBEsol since we don't run r²SCAN's linear response on magnets.", "The remaining notes are on the crystal's structure and ground state.", "r²SCAN puts the magnetic metals Cr, Fe and Co too low in energy beside many of their compounds, so one that has been made can seem unstable, most of all where that element is among its competing phases.", "r²SCAN can give a metal moments that are too large, or that the real one lacks, and can choose the wrong order."], "structure": {"cell": {"a": 7.108, "c": 3.544}, "sites": [["Hf", "3f", 0.3943, 0, 0], ["Co", "1a", 0, 0, 0], ["Co", "2d", "1/3", "2/3", 0.5], ["Sn", "3g", 0.7349, 0, 0.5]], "relaxed_in": "r²SCAN", "starting_structure": "a calculated one from the Materials Project"}, "values": {"resistivity_300K_microohm_cm": null}, "ground_state": {"method": "r²SCAN", "program": "dft", "energy_above_hull_meV_per_atom": 13, "magnetic_order": "antiferromagnetic"}, "notes_on_the_results": {"notes": ["No value is given. PBEsol loses its moments, so the response would be of another state than the ground state's. Either state may be the real one.", "The remaining notes are on the crystal's structure and ground state.", "The crystal's relaxation began in space group P-62c with 18 atoms in the primitive cell, and ended within 0.03 Å of the higher symmetry of space group P-62m."]}, "run_times": {"this_property": ["PBEsol single point (18 atoms, 4×4×4 k-mesh, spin-polarised): 35 s on 4 vCPUs (AMD EPYC).", "PBEsol relaxation, 3 runs (18 atoms): from 18 s (7×7×7 k-mesh, 2 steps) to 55 s (162 k-points, spin-polarised, 6 steps) on 16 vCPUs (AMD EPYC), summing to 1.9 min.", "Together these used 32 vCPU-minutes."]}}